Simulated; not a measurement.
{"formula": "Nb3AsTe3", "space_group": "P6_3/m", "property": "electron–phonon coupling and superconductivity", "method": {"name": "Harmonic phonons and their coupling to the electrons by linear response in PBEsol, with spin–orbit coupling, and then the isotropic Eliashberg equations, with an assumed μ* of 0.13, the conventional value (arXiv:cond-mat/9604124), which we take at the phonons' root mean square energy", "program": "dft", "known_error": "In our tests on 11 heavy superconductors it gave 0.4 to 3.4 times the measured transition temperatures, and typically 0.8 times."}, "notes": ["The mesh of phonons stands for a supercell 14 Å wide. The electrons' smearing of 0.4 eV, with which the phonons were calculated, can hide a weak charge-density wave. For the sums over the Fermi surface, the phonons and their coupling were interpolated onto a much denser mesh.", "A transition temperature of zero means that none was found down to 0.1 K.", "It's in PBEsol since we don't run r²SCAN's linear response with spin–orbit coupling."], "caution": "Some of these results are doubtful; see the notes after them.", "structure": {"cell": {"a": 10.495, "c": 3.581}, "sites": [["Nb", "6h", 0.5043, 0.1256, 0.25], ["As", "2c", "1/3", "2/3", 0.25], ["Te", "6h", 0.3305, 0.2788, 0.25]], "relaxed_in": "r²SCAN", "starting_structure": "a calculated one from the Materials Project"}, "values": {"electron_phonon_coupling_lambda": 0.22, "lambda_by_the_element_that_moves": {"Nb": 0.09, "As": 0.03, "Te": 0.1}, "three_lowest_branches_share_of_lambda_percent": 11, "most_strongly_coupled_share_of_the_zone_that_gives_half_of_lambda_percent": 34, "superconducting_temperature_K": 0.0, "superconducting_temperature_at_other_mu_star_K": {"0.10": 0, "0.16": 0}, "superconducting_temperature_anisotropic_K": 0.0, "sommerfeld_coefficient_with_phonon_enhancement_mJ_per_K2_per_mol_of_formula_units": 6.0, "states_of_both_spins_at_fermi_level_per_eV_per_atom": 0.3, "plasma_energy_eV": 1.7, "root_mean_square_fermi_speed_1e6_m_per_s": 0.29, "coupling_weighted_logarithmic_mean_phonon_energy_meV": 16, "coupling_weighted_root_mean_square_phonon_energy_meV": 19, "lambda_times_mean_square_phonon_energy_meV2": 81, "phonon_energy_below_which_half_of_lambda_lies_meV": 16, "highest_phonon_energy_meV": 34}, "ground_state": {"method": "r²SCAN", "program": "dft", "energy_above_hull_meV_per_atom": 0, "magnetic_order": "none"}, "notes_on_the_results": {"notes": ["The values aren't for the structure given, but for the one to which it relaxes again in PBEsol without spin–orbit coupling, where its volume is 3.8% smaller.", "The density of states is averaged over much less than 0.1 eV, and a mean over that range differs from it.", "With an eighth of the points on the mesh for the Fermi surface, λ comes out within 1%. The full mesh's density of states is within 3% of the converged one. The phonons' own mesh wasn't refined."]}, "run_times": {"this_property": ["PBEsol single point, 2 runs (14 atoms): 7 s (63 k-points) and 23 s (350 k-points) on 4 vCPUs.", "PBEsol relaxation (14 atoms, 176 k-points, 6 steps): 25 s on 4 vCPUs (AMD EPYC).", "PBEsol+SOC DFPT electron–phonon coupling with its ground state, Boltzmann resistivity and Eliashberg equations (14 atoms, 128 k-points, 16-point q-mesh, 3,456-point fine k- and q-mesh): 74 min on 60 vCPUs (Intel Xeon).", "Together these used 74 vCPU-hours."]}}